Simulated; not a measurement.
{"formula": "Rb3YPu2O9", "space_group": "P3m1", "property": "relaxed structure and formation energy", "method": {"name": "r²SCAN", "program": "dft", "known_error": "On compounds of Pa to Cm in our tests, with or without rVV10, it missed over 50 measured formation enthalpies by 0.07 to 0.08 eV per atom and 147 volumes by 2.2% on average."}, "notes": ["A learned potential took the relaxation's first steps, and DFT finished it. No distortion of lower symmetry was looked for, except any that an order of spins or orbitals brings, so the crystal may be unstable against one.", "The values with spin–orbit coupling rest on a further run, with no atom moved and the spins started along c. All the others leave it out. With Pa to Cm we haven't tested the coupling's effect on the formation energy against measurement, and it can differ much between functionals and between programs.", "The hull is built from a list of measured and predicted phases of these elements, in the same method. Most of those were relaxed by a learned potential and then loosely by DFT, which in a few left the potential's cell as it was.", "In our tests the cohesive energies of 22 transition metals missed by 0.4 eV per atom on average, and a compound carries its elements' errors in proportion.", "In our tests the cohesive energies of Th to Cm missed by up to 1 eV per atom.", "The density takes Pu's mass number as 244.", "A label such as Rb1 counts that element's sites, in the structure's order.", "The formation energy is relative to bcc Rb, hcp Y (ferromagnetic in r²SCAN, unlike the real metal; the moments lower that metal by about 40 meV per Y atom), distorted δ-Pu (not its usual form, antiferromagnetic in r²SCAN, unlike the real metal) and O₂ molecules.", "Our list of phases has no other structure of this formula, so none was compared.", "A partly filled 5f shell has several states in r²SCAN, and a calculation can end in one that is up to 0.1 eV per atom above the lowest, with another gap and another ranking of the magnetic orders. An order of the 5f electrons can distort a crystal far more here than it really does: in our tests it strained a cubic one by 3.5%.", "The moments on plutonium are the spins alone, without the orbital moment, which opposes the spin and is usually as large or larger. The real moments on plutonium, and their order, may be quite different, or they may vanish.", "Plutonium has no stable isotope, so this crystal is radioactive.", "With spin–orbit coupling a gap in r²SCAN is usually too narrow, so it needn't be nearer the real one than the gap without.", "r²SCAN can choose the wrong magnetic order, or give one to a crystal that really has none."], "values": {"formation_energy_eV_per_atom": -2.706, "energy_above_hull_meV_per_atom": 51, "cohesive_energy_eV_per_atom": 5.27, "band_gap_eV": 0.98, "gap_is_direct": false, "least_direct_gap_eV": 1.05, "density_g_per_cm3": 6.81, "volume_Å3_per_atom": 15.9, "magnetic_order": "ferrimagnetic", "kind_of_order_is_decided_in_this_method": true, "net_moment_μB_per_formula_unit": 2.0, "formation_energy_with_spin_orbit_eV_per_atom": -2.771, "band_gap_with_spin_orbit_eV": 0.68, "dimensions_of_bonding": 3, "is_polar": true, "nearest_neighbours_Å": {"Pu–O": 1.99, "Y–O": 2.22, "Rb–O": 3.03}, "neighbours": {"Rb1, Rb2 and Rb3": "12 O at 3.03 to 3.06 Å [RbO₁₂ cuboctahedron]", "Y": "6 O (3 at 2.22 and 3 at 2.33 Å) [YO₆ octahedron]", "Pu1": "6 O (3 at 1.99 and 3 at 2.04 Å) [PuO₆ octahedron]", "Pu2": "6 O (3 at 2.04 and 3 at 2.28 Å) [PuO₆ octahedron, uneven bonds]", "O1 and O3": "1 Pu at 1.99 to 2.04 Å, 1 Y at 2.22 to 2.33 Å and 4 Rb at 3.03 to 3.05 Å", "O2": "2 Pu at 2.04 and 2.28 Å (179° apart) and 4 Rb (2 at 3.04, 1 at 3.05 and 1 at 3.06 Å)"}, "shortest_distances_of_other_pairs_Å": {"Rb–Pu": 3.68, "Rb–Y": 3.69}, "lowest_mixture_of_other_formulas": [{"formula": "Rb2PuO4", "space_group": "I4/mmm", "share_of_atoms": 0.544, "formation_energy_eV_per_atom": -2.46, "structure_is_from": "the Materials Project"}, {"formula": "Rb2Pu2O7", "space_group": "P-1", "share_of_atoms": 0.244, "formation_energy_eV_per_atom": -2.613, "structure_is_by_analogy": true}, {"formula": "Y6PuO12", "space_group": "R-3", "share_of_atoms": 0.211, "formation_energy_eV_per_atom": -3.687, "structure_is_by_analogy": true}], "energy_above_that_mixture_meV_per_atom": 51}, "structure": {"cell": {"a": 6.08, "c": 7.449}, "sites": [["Rb", "1a", 0, 0, 0], ["Rb", "1b", "1/3", "2/3", 0.3355], ["Rb", "1c", "2/3", "1/3", 0.664], ["Y", "1a", 0, 0, 0.4951], ["Pu", "1b", "1/3", "2/3", 0.8342], ["Pu", "1c", "2/3", "1/3", 0.1706], ["O", "3d", 0.1783, 0.8217, 0.6809], ["O", "3d", 0.4918, 0.5082, 0.991], ["O", "3d", 0.8269, 0.1731, 0.3247]], "relaxed_in": "r²SCAN", "before_relaxation": {"source": "a calculated one from the Alexandria database", "space_group": "P-3m1", "cell": {"a": 6.115, "c": 7.499}, "sites": [["Rb", "1a", 0, 0, 0], ["Rb", "2d", "1/3", "2/3", 0.3374], ["Y", "1b", 0, 0, 0.5], ["Pu", "2d", "1/3", "2/3", 0.8355], ["O", "3e", 0.5, 0, 0], ["O", "6i", 0.1759, 0.8241, 0.6795]]}}, "notes_on_the_results": {"notes": ["The crystal's relaxation began in space group P-3m1 with 15 atoms in the primitive cell, and didn't keep that symmetry.", "Through its 6 O, Y shares corners with 6 Pu. Through its 6 O, each Pu shares corners with 3 Y and 3 Pu (Pu–O–Pu 179°). That count leaves out Rb.", "Against the structure on which the magnetic orders were first compared, the lowest one's relaxation shifts atoms by up to 0.11 Å.", "The band gap is indirect, from M to H. Both edges of the gap belong to the majority spin. The least direct gap within one spin lies at K. r²SCAN puts the filled 5f levels of plutonium too high and the empty ones too low, so the real gap may be much wider than r²SCAN's, as it was by 1.5 to 2 eV in our tests of three dioxides."]}, "run_times": {"relaxation_and_ground_state": ["The learned potential PET-OMat, first guess at the structure, which DFT may not use (15 atoms): 8 s on 4 vCPUs (AMD EPYC).", "r²SCAN single point, 14 runs (15 atoms): from 4 s (100 k-points, light settings) to 65 s (4×4×4 k-mesh, spin-polarised, light settings) on 4 vCPUs, summing to 5.8 min.", "r²SCAN single point, 17 runs (spin-polarised): from 12 s (30 atoms, 50 k-points, light settings) to 4.2 min (30 atoms, 72 k-points, light settings) on 16 vCPUs (Intel Xeon), summing to 22 min.", "r²SCAN relaxation, 8 runs (spin-polarised): from 40 s (15 atoms, 144 k-points, 6 steps) to 4.0 min (15 atoms, 90 k-points, 10 steps) on 16 vCPUs, summing to 17 min.", "r²SCAN single point with band energies, 2 runs (15 atoms, 144 k-points, spin-polarised): 43 s (bands at 37 k-points) and 69 s (bands at 86 k-points) on 16 vCPUs (Intel Xeon).", "r²SCAN single point with band energies (15 atoms, 4×4×4 k-mesh, bands at 14 k-points, spin-polarised): 99 s on 4 vCPUs (Intel Xeon).", "r²SCAN+SOC single point with band energies, 2 runs (15 atoms, 4×4×4 k-mesh): 68 s (bands at 14 k-points) and 4.0 min (with a search for the band edges over many further k-points) on 16 vCPUs (Intel Xeon).", "Together these used 13 vCPU-hours."]}}